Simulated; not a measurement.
{"series": "Guests put into the same voids of amorphous MoN, in which only the guest changes", "guest": "Ti", "host": "amorphous MoN", "what": "One extra Ti atom, put in turn into each cell's roomiest void and the roomiest that lies 4.5 Å or more from that, and the lowest way that was found out of the place in which it comes to rest. That can be the site of a host atom, which it has pushed away. These are single hops, often uphill or with neighbours moving too, and not a path across the film.", "method": "Plane-wave PAW DFT in our DFT code, in neutral cells at the host's own lattice, with a Gaussian smearing of 0.1 eV and no vibrational terms. r²SCAN relaxed the atoms to about 0.025 eV/Å, and ran climbing-image elastic bands to 0.06, at the one k-point (¼, ¼, ¼) and without the program's default test that a top has only one unstable direction. Its energies are single points with a search for lower electronic states, on a shifted 2×2×2 mesh, with a smooth cutoff centred on 510 eV, and are extrapolated to no smearing. PBEsol and RPBE have the same structures, scaled to the host's volume in that functional, with no relaxation or search of their own, so a very low barrier can come out negative. They start from r²SCAN's state, or for a foreign guest from V to Ni afresh, with a moment on it.", "search": "The learned potential PET-MAD-S 1.6 let the guest fall, up to six times, to any lower state that it found within 2 Å or behind a barrier under 0.3 eV. It then pulled it in up to 16 directions until it rested in a well 2 Å or more away, and relaxed up to six of those paths. r²SCAN ran up to four of the lowest. From r²SCAN's start, another learned potential then made bands to up to 32 points around the guest, and r²SCAN ran up to three of the lowest. Where r²SCAN met a lower start, both searches proposed again from there, for up to six rounds in all. r²SCAN's lowest band from the last start that moves the guest 1.8 Å or more is given, with any that ends in a well preferred.", "definitions": "The solution energy is the cell's with the guest, less the host's and that of an atom of the guest's element. Where the host relaxed to a lower state once the guest was taken out, that state is the reference (host_settled_by_eV). The barrier is the path's top over its start, and the top over the element is the sum of those two. Any settling of the glass along the path counts in its top and end. Where the guest's resting place includes the chief moves of a still lower state, which the same cell reached once a guest was taken out in another run, that one is the reference (host_settled_in_another_run_by_eV). An element's reference is its crystal, relaxed in each functional: hexagonal close-packed Ti. A rate is (kT/h) exp(−barrier/kT), with that prefactor assumed, for a guest that is already at the start. It ignores the hop back, and so is no rate of diffusion. Neighbours lie within 0.45 Å of the sum of the two covalent radii. Charges and volumes are Bader's, and are null where the program warned of unstable basins at or beside the guest, and for Be, whose charges proved erratic. Moments are Hirshfeld's, and in a host that is otherwise no magnet a small one on the cell alone may be an artefact. atoms_near lists those within 3.6 Å of the guest, by their x, y and z from it in Å. band is at the one k-point, and gives each image's distance of the guest from its start in Å, and its energy in eV. Of the other bands, an unfinished one was usually stopped as too high, so its top is no saddle, and one to no well ends under 0.05 eV below its top. band's_warnings are the program's own codes. estimated_change_at_a_relaxed_volume_eV comes from the pressures and the bulk modulus, and isn't included in any value.", "lab_check": "This missed its check. It rests on three loose measurements of Cu's activation energy, with a mark of 25% on average. The last probably includes the energy of solution, and our mean top over the element is 58% under it. We found no value that we could use for amorphous Ta–N, Ta–Si–N, Ti–Si–N, W–N or a carbide. In 32 scored cases in metallic glasses the same barrier was on average 53% off, and too low in all. So these single hops' barriers and rates shouldn't be taken for those of long-range diffusion. No solution energy was checked.", "known_errors": "Sites differ, so in nitrides and carbides a case's mean solution energy has a standard error of about 0.24 eV (34% of its typical size), and its mean barrier one of 0.23 eV (18%). In other hosts those are 0.16 eV (26%) and 0.18 eV (16%). A missed path leaves a barrier too high, and a missed site leaves a solution energy too high and usually its barrier too low. A settling of the glass that no run exposed counts as binding, and leaves a solution energy too low. The later rounds of the search lowered the first round's top by over 0.1 eV in 161 of 791 voids. In 5% of hops the motion across the top is chiefly the host's, so the barrier of the guest's own step may differ. In 15 cases, a search twice as hard from another seed moved 90 solution energies by a mean of 0.24 eV (31% of their mean size): 22 down and 14 up by over 0.1 eV, and at worst by 2.0. It moved 88 barriers by a mean of 0.29 eV (22% of their mean size): 22 down and 24 up by over 0.1 eV, and at worst by 2.5. It moved those 15 cases' mean barriers by a mean of 0.16 eV (12% of their mean size). Going from the one k-point to the mesh moved 1309 barriers of voids and vacancies by a mean of 0.05 eV (5% of their mean size), and a 3×3×3 mesh then moved 16 voids' barriers by a mean of 0.02 eV (1% of their mean size). VASP's r²SCAN, on the same structures, differed from 23 barriers by a mean of 0.005 eV (0.5% of their mean size). The test of a top's order left 13 voids' barriers unchanged, 12 of them in metallic glasses. Three more, in trial cells of nitrides, gave no comparison, as the repeat found a lower start. No larger cell was tried.", "the_host": {"cells": "3 periodic cells with no surface, chosen from four or five for a low energy and no strong Bragg peak, though so small a cell can be partly ordered or demixed. Learned potentials quenched them from the melt (NEP89, under 1 GPa, at about 400 K/ps; PET-MAD-S 1.6 at about 200 K/ps), with springs to keep hot anions from pairing. The learned PET-MAD-S 1.6 annealed each briefly and kept whichever of 430 or more local disturbances, swaps of unlike atoms among them, lowered it, and r²SCAN relaxed it to about zero stress. Such a glass can still settle further, and a deposited film can be more porous, less pure or crystalline.", "atoms_in_a_cell": {"Mo": 56, "N": 56}, "in_r²SCAN_without_spin": {"density_g_cm3": 7.95, "one_cell's_rough_bulk_modulus_GPa": 240, "states_at_the_Fermi_level_per_eV_and_atom": 0.39, "mean_Bader_charges_e": {"Mo": 1.4, "N": -1.4}}}, "over_the_voids": {"solution_energy_eV": {"count": 6, "mean": {"PBEsol": -2.41, "RPBE": -1.74}, "r²SCAN's_range": [-2.52], "r²SCAN's_standard_error": 0.14, "methods'_agreement_beyond_0.05_eV": {"on_each_member's_sign": {"agree": 6, "disagree": 0}, "on_each_pair's_order": {"agree": 11, "disagree": 3, "too_close_to_tell": 1}}}, "barrier_eV": {"count": 6, "mean": {"r²SCAN": 1.45, "PBEsol": 1.46, "RPBE": 1.33}, "r²SCAN's_standard_error": 0.34, "methods'_agreement_beyond_0.05_eV": {"on_each_member's_sign": {"agree": 6, "disagree": 0}, "on_each_pair's_order": {"agree": 13, "disagree": 1, "too_close_to_tell": 1}}}, "top_over_the_element_eV": {"count": 6, "mean": {"r²SCAN": -0.79, "PBEsol": -0.96, "RPBE": -0.41}, "r²SCAN's_range": [-1.47], "r²SCAN's_standard_error": 0.29, "methods'_agreement_beyond_0.05_eV": {"on_each_member's_sign": {"agree": 5, "disagree": 1}, "on_each_pair's_order": {"agree": 14, "disagree": 0, "too_close_to_tell": 1}}}}, "voids": [{"cell": 1, "solution_energy_eV": {"r²SCAN": -2.45, "PBEsol": -2.68, "RPBE": -1.9}, "barrier_eV": {"r²SCAN": 2.09, "PBEsol": 2.45, "RPBE": 2.03}, "top_over_the_element_eV": {"r²SCAN": -0.36, "PBEsol": -0.23, "RPBE": 0.13}, "end_over_start_eV": {"r²SCAN": 1.28, "PBEsol": 1.74, "RPBE": 1.23}, "log10_of_the_hop's_rate_per_s": {"100 °C": {"r²SCAN": -15.4, "PBEsol": -20.1, "RPBE": -14.5, "spread": 5.6}, "400 °C": {"r²SCAN": -2.5, "PBEsol": -5.2, "RPBE": -2.0, "spread": 3.2}}, "in_r²SCAN": {"start's_distance_from_the_void_Å": 0.1, "at_the_start": {"neighbours": {"Mo": {"count": 9, "shortest_Å": 2.8, "mean_Å": 3.04}, "N": {"count": 6, "shortest_Å": 1.98, "mean_Å": 2.18}}, "charge_e": 1.83, "volume_Å³": 8.1, "moment_μB": 0.0}, "host_atoms_displaced_over_1_Å_at_the_start": {}, "rise_in_the_cell's_pressure_on_insertion_GPa": 0.37, "estimated_change_at_a_relaxed_volume_eV": {"solution_energy": 0.0, "barrier": -0.02}, "at_the_top": {"neighbours": {"Mo": {"count": 8, "shortest_Å": 2.62, "mean_Å": 3.05}, "N": {"count": 6, "shortest_Å": 2.0, "mean_Å": 2.15}}, "charge_e": 1.77, "volume_Å³": 8.3, "moment_μB": 0.0}, "moving_most_across_the_top": "the guest", "at_the_end": {"neighbours": {"Mo": {"count": 9, "shortest_Å": 2.7, "mean_Å": 3.02}, "N": {"count": 5, "shortest_Å": 1.98, "mean_Å": 2.06}}, "charge_e": 1.83, "volume_Å³": 8.1, "moment_μB": 0.0}, "jump_Å": 2.75, "neighbours_left_behind": 9, "other_atoms_that_moved_over_1_Å": ["Mo 2.4"], "band": [[0.0, 0.0], [0.0, 0.3], [0.2, 0.5], [0.4, 1.11], [0.9, 1.75], [1.4, 2.06], [1.6, 1.87], [1.7, 1.9], [2.1, 2.03], [2.7, 1.55], [2.8, 1.13]], "other_bands'_tops_eV": ["2.75 (unfinished)", "2.88 (unfinished)", "2.97 (unfinished)", "3.40 (unfinished)", "3.49 (unfinished)"], "moved_with_spin": false, "rise_in_the_cell's_pressure_from_start_to_top_GPa": 0.72}}, {"cell": 1, "solution_energy_eV": {"r²SCAN": -2.46, "PBEsol": -2.56, "RPBE": -1.91}, "end_over_start_eV": {"PBEsol": 0.76, "RPBE": 0.65}, "log10_of_the_hop's_rate_per_s": {"100 °C": {"r²SCAN": -4.2, "PBEsol": -3.9, "RPBE": -2.0, "spread": 2.2}, "400 °C": {"r²SCAN": 3.7, "PBEsol": 3.9, "RPBE": 4.9, "spread": 1.2}}, "in_r²SCAN": {"start's_distance_from_the_void_Å": 1.8, "at_the_start": {"neighbours": {"Mo": {"count": 7, "shortest_Å": 2.68, "mean_Å": 2.88}, "N": {"count": 5, "shortest_Å": 1.97, "mean_Å": 2.07}}, "charge_e": 1.76, "volume_Å³": 8.2, "moment_μB": 0.0}, "host_atoms_displaced_over_1_Å_at_the_start": {"N": 1}, "rise_in_the_cell's_pressure_on_insertion_GPa": 0.67, "estimated_change_at_a_relaxed_volume_eV": {"solution_energy": -0.01, "barrier": -0.02}, "at_the_top": {"neighbours": {"Mo": {"count": 8, "shortest_Å": 2.55, "mean_Å": 2.98}, "N": {"count": 5, "shortest_Å": 1.98, "mean_Å": 2.24}}, "charge_e": 1.57, "volume_Å³": 9.1, "moment_μB": 0.0}, "moving_most_across_the_top": "the guest", "at_the_end": {"neighbours": {"Mo": {"count": 8, "shortest_Å": 2.63, "mean_Å": 2.87}, "N": {"count": 6, "shortest_Å": 1.94, "mean_Å": 2.27}}, "charge_e": 1.61, "volume_Å³": 8.6, "moment_μB": 0.0}, "jump_Å": 3.27, "neighbours_left_behind": 9, "other_atoms_that_moved_over_1_Å": ["N 1.2"], "band": [[0.0, 0.0], [0.1, 0.13], [0.1, 0.58], [0.5, 0.73], [1.0, 1.16], [1.6, 0.94], [1.9, 0.59], [2.2, 1.03], [2.6, 1.36], [3.0, 1.01], [3.3, 0.8]], "other_bands'_tops_eV": ["1.36", "1.47", "1.69 (unfinished)", "1.69 (unfinished)"], "moved_with_spin": false, "rise_in_the_cell's_pressure_from_start_to_top_GPa": 0.66}}, {"cell": 2, "solution_energy_eV": {"r²SCAN": -2.52, "PBEsol": -2.95, "RPBE": -2.07}, "barrier_eV": {"r²SCAN": 1.06, "PBEsol": 1.08, "RPBE": 1.11}, "top_over_the_element_eV": {"r²SCAN": -1.47, "PBEsol": -1.87, "RPBE": -0.95}, "end_over_start_eV": {"r²SCAN": 0.76, "PBEsol": 0.97, "RPBE": 0.79}, "log10_of_the_hop's_rate_per_s": {"100 °C": {"r²SCAN": -1.4, "PBEsol": -1.7, "RPBE": -2.2, "spread": 0.8}, "400 °C": {"r²SCAN": 5.2, "PBEsol": 5.1, "RPBE": 4.8, "spread": 0.4}}, "in_r²SCAN": {"start's_distance_from_the_void_Å": 0.2, "at_the_start": {"neighbours": {"Mo": {"count": 7, "shortest_Å": 2.69, "mean_Å": 2.84}, "N": {"count": 6, "shortest_Å": 1.96, "mean_Å": 2.15}}, "charge_e": 1.74, "volume_Å³": 8.0, "moment_μB": 0.0}, "host_atoms_displaced_over_1_Å_at_the_start": {}, "rise_in_the_cell's_pressure_on_insertion_GPa": 0.44, "estimated_change_at_a_relaxed_volume_eV": {"solution_energy": 0.0, "barrier": 0.0}, "at_the_top": {"neighbours": {"Mo": {"count": 7, "shortest_Å": 2.59, "mean_Å": 2.94}, "N": {"count": 6, "shortest_Å": 1.92, "mean_Å": 2.19}}, "charge_e": 1.76, "volume_Å³": 8.1, "moment_μB": 0.0}, "moving_most_across_the_top": "the guest", "at_the_end": {"neighbours": {"Mo": {"count": 8, "shortest_Å": 2.65, "mean_Å": 2.96}, "N": {"count": 6, "shortest_Å": 1.98, "mean_Å": 2.19}}, "charge_e": 1.77, "volume_Å³": 8.0, "moment_μB": 0.0}, "jump_Å": 2.54, "neighbours_left_behind": 7, "other_atoms_that_moved_over_1_Å": [], "band": [[0.0, 0.0], [0.4, 0.57], [1.1, 1.15], [1.6, 1.13], [1.8, 1.03], [2.3, 0.96], [2.5, 0.87]], "other_bands'_tops_eV": ["1.28", "1.88 (unfinished)", "2.85 (unfinished)"], "moved_with_spin": false, "rise_in_the_cell's_pressure_from_start_to_top_GPa": 0.02}}, {"cell": 2, "barrier_eV": {"PBEsol": 2.62, "RPBE": 2.4}, "end_over_start_eV": {"PBEsol": 2.52, "RPBE": 2.3}, "log10_of_the_hop's_rate_per_s": {"100 °C": {"r²SCAN": -24.2, "PBEsol": -22.4, "RPBE": -19.5, "spread": 4.7}, "400 °C": {"r²SCAN": -7.4, "PBEsol": -6.4, "RPBE": -4.8, "spread": 2.6}}, "host_settled_in_another_run_by_eV": {"r²SCAN": 0.24}, "in_r²SCAN": {"start's_distance_from_the_void_Å": 0.8, "at_the_start": {"neighbours": {"Mo": {"count": 7, "shortest_Å": 2.8, "mean_Å": 3.08}, "N": {"count": 5, "shortest_Å": 1.97, "mean_Å": 2.14}}, "charge_e": 1.83, "volume_Å³": 8.8, "moment_μB": 0.0, "atoms_near": "N 0.33 0.12 -1.94; N 0.23 1.71 0.99; N -1.14 -1.71 0.08; N 1.70 -1.00 0.59; N -2.33 1.10 0.53; Mo 0.30 -2.43 1.34; Mo 2.51 -0.24 -1.28; Mo -2.81 -0.78 -0.54; Mo -1.27 2.70 -0.10; Mo 0.70 2.26 -1.98; N 2.40 1.79 -0.95; Mo 2.17 2.34 1.04; Mo 0.49 1.70 3.05; N 2.27 0.90 2.60"}, "host_atoms_displaced_over_1_Å_at_the_start": {"Mo": 6, "N": 5}, "rise_in_the_cell's_pressure_on_insertion_GPa": 0.68, "estimated_change_at_a_relaxed_volume_eV": {"solution_energy": 0.0, "barrier": -0.02}, "at_the_top": {"neighbours": {"Mo": {"count": 9, "shortest_Å": 2.69, "mean_Å": 3.06}, "N": {"count": 5, "shortest_Å": 1.92, "mean_Å": 2.13}}, "charge_e": 1.76, "volume_Å³": 8.5, "moment_μB": 0.0}, "moving_most_across_the_top": "the guest", "at_the_end": {"neighbours": {"Mo": {"count": 8, "shortest_Å": 2.64, "mean_Å": 2.99}, "N": {"count": 5, "shortest_Å": 1.94, "mean_Å": 2.09}}, "charge_e": 1.73, "volume_Å³": 8.2, "moment_μB": 0.0}, "jump_Å": 2.61, "neighbours_left_behind": 8, "other_atoms_that_moved_over_1_Å": [], "band": [[0.0, 0.0], [0.2, 0.24], [0.6, 1.24], [1.4, 1.31], [1.6, 1.04], [1.7, 1.06], [1.6, 1.3], [1.7, 1.84], [1.9, 2.58], [2.3, 2.81], [2.6, 2.66]], "other_bands'_tops_eV": ["2.10 (to no well)", "3.01 (unfinished)", "3.02 (unfinished)", "3.30 (unfinished)"], "moved_with_spin": false, "rise_in_the_cell's_pressure_from_start_to_top_GPa": 0.93}}, {"cell": 3, "end_over_start_eV": {"r²SCAN": 0.0, "PBEsol": 0.18, "RPBE": -0.2}, "log10_of_the_hop's_rate_per_s": {"100 °C": {"r²SCAN": 7.9, "PBEsol": 9.4, "RPBE": 8.7, "spread": 1.5}, "400 °C": {"r²SCAN": 10.4, "PBEsol": 11.2, "RPBE": 10.8, "spread": 0.8}}, "in_r²SCAN": {"start's_distance_from_the_void_Å": 0.7, "at_the_start": {"neighbours": {"Mo": {"count": 9, "shortest_Å": 2.61, "mean_Å": 3.03}, "N": {"count": 6, "shortest_Å": 2.01, "mean_Å": 2.15}}, "charge_e": 1.77, "volume_Å³": 8.3, "moment_μB": 0.0, "atoms_near": "N 0.31 1.17 -1.60; N -1.41 0.65 1.38; N 1.74 -0.99 -0.77; N 1.36 1.49 0.74; N -0.62 -2.02 0.76; N -0.99 -1.13 -1.70; Mo -2.38 -1.06 0.16; Mo 2.45 0.88 -1.02; Mo 0.48 -2.56 -1.05; Mo -1.04 -1.04 2.59; Mo 0.47 -0.21 -3.05; Mo 0.08 2.10 2.31; Mo 2.25 0.18 2.18; Mo 0.79 2.99 -0.79; N 1.95 -1.77 1.94; N -1.41 2.96 0.11; Mo -3.05 1.71 0.33; N -3.37 0.29 -1.11"}, "host_atoms_displaced_over_1_Å_at_the_start": {}, "rise_in_the_cell's_pressure_on_insertion_GPa": 1.18, "estimated_change_at_a_relaxed_volume_eV": {"solution_energy": -0.03, "barrier": 0.01}, "at_the_top": {"neighbours": {"Mo": {"count": 10, "shortest_Å": 2.75, "mean_Å": 3.15}, "N": {"count": 6, "shortest_Å": 2.01, "mean_Å": 2.23}}, "charge_e": 1.79, "volume_Å³": 9.0, "moment_μB": 0.0, "atoms_near": "N 1.52 0.78 1.05; N -1.29 0.02 1.62; N 0.92 0.95 -1.63; N 1.68 -1.41 -0.69; N -0.92 -1.60 -1.43; N -1.31 2.20 0.38; Mo -2.18 -1.63 0.38; Mo 0.63 -0.80 -2.72; Mo 2.91 0.22 -0.48; Mo 0.25 1.48 2.57; N -0.53 -2.76 1.02; Mo 1.58 2.60 -0.67; Mo -2.96 1.04 0.56; Mo 0.54 -3.10 -0.74; Mo -0.89 -1.66 2.81; Mo 2.38 -0.46 2.55; N -3.38 -0.39 -0.92; Mo -0.44 2.00 -2.86"}, "moving_most_across_the_top": "the guest", "at_the_end": {"neighbours": {"Mo": {"count": 9, "shortest_Å": 2.84, "mean_Å": 3.13}, "N": {"count": 4, "shortest_Å": 1.9, "mean_Å": 1.98}}, "charge_e": 1.83, "volume_Å³": 8.6, "moment_μB": 0.0}, "jump_Å": 1.99, "neighbours_left_behind": 7, "other_atoms_that_moved_over_1_Å": ["Mo 1.3"], "band": [[0.0, 0.0], [0.1, 0.34], [0.7, 0.47], [1.1, 0.21], [1.1, -0.19], [1.2, 0.39], [1.2, 0.43], [1.6, 0.14], [1.8, 0.14], [2.0, 0.06]], "band_ended_unconverged_with_forces_eV_Å": {"at_its_top": 0.01, "largest": 0.232}, "other_bands'_tops_eV": ["1.09 (unfinished)", "1.37 (unfinished)", "2.02 (unfinished)", "2.73 (unfinished)", "3.79 (unfinished)"], "moved_with_spin": false, "rise_in_the_cell's_pressure_from_start_to_top_GPa": -0.26}}, {"cell": 3, "solution_energy_eV": {"r²SCAN": -1.9, "PBEsol": -2.05, "RPBE": -1.24}, "barrier_eV": {"r²SCAN": 1.17, "PBEsol": 1.09, "RPBE": 1.01}, "top_over_the_element_eV": {"r²SCAN": -0.73, "PBEsol": -0.95, "RPBE": -0.23}, "end_over_start_eV": {"r²SCAN": 0.19, "PBEsol": 0.26, "RPBE": 0.33}, "log10_of_the_hop's_rate_per_s": {"100 °C": {"r²SCAN": -2.9, "PBEsol": -1.9, "RPBE": -0.8, "spread": 2.1}, "400 °C": {"r²SCAN": 4.4, "PBEsol": 5.0, "RPBE": 5.6, "spread": 1.2}}, "host_settled_by_eV": {"r²SCAN": 0.2}, "in_r²SCAN": {"start's_distance_from_the_void_Å": 0.5, "at_the_start": {"neighbours": {"Mo": {"count": 9, "shortest_Å": 2.68, "mean_Å": 2.94}, "N": {"count": 6, "shortest_Å": 2.05, "mean_Å": 2.14}}, "charge_e": 1.73, "volume_Å³": 7.8, "moment_μB": 0.0, "atoms_near": "N -0.73 0.38 1.88; N -1.84 0.79 -0.71; N 0.86 -0.17 -1.93; N 0.47 -2.02 0.51; N 2.03 -0.03 0.67; N 0.58 2.15 0.22; Mo 1.97 -1.55 -0.97; Mo 1.01 1.47 2.11; Mo -1.13 -1.70 1.86; Mo 0.77 1.97 -1.84; Mo -1.39 2.25 1.06; Mo -1.14 0.23 -2.69; Mo -2.65 -1.10 -0.70; N -1.36 -1.89 -2.05; Mo 2.04 -1.44 1.99; N -3.02 -0.98 1.31; Mo -0.40 -3.37 -0.79"}, "host_atoms_displaced_over_1_Å_at_the_start": {}, "rise_in_the_cell's_pressure_on_insertion_GPa": 0.71, "estimated_change_at_a_relaxed_volume_eV": {"solution_energy": -0.03, "barrier": -0.04}, "at_the_top": {"neighbours": {"Mo": {"count": 8, "shortest_Å": 2.68, "mean_Å": 3.1}, "N": {"count": 5, "shortest_Å": 1.87, "mean_Å": 2.18}}, "charge_e": 1.77, "volume_Å³": 8.7, "moment_μB": 0.0}, "moving_most_across_the_top": "the guest", "at_the_end": {"neighbours": {"Mo": {"count": 8, "shortest_Å": 2.58, "mean_Å": 3.08}, "N": {"count": 4, "shortest_Å": 1.9, "mean_Å": 1.98}}, "charge_e": 1.79, "volume_Å³": 8.3, "moment_μB": 0.0}, "jump_Å": 2.12, "neighbours_left_behind": 8, "other_atoms_that_moved_over_1_Å": ["Mo 1.8"], "band": [[0.0, 0.0], [0.0, 0.27], [0.1, 0.23], [0.1, 0.51], [0.3, 0.75], [0.6, 0.69], [0.6, 0.57], [1.4, 1.25], [2.2, 0.19], [2.1, 0.19], [2.1, 0.32]], "band's_warnings": ["neb_end_point"], "other_bands'_tops_eV": ["1.39", "1.57 (unfinished)", "1.65 (unfinished)", "2.16 (unfinished)", "2.24 (unfinished)", "2.52 (unfinished)"], "moved_with_spin": false, "rise_in_the_cell's_pressure_from_start_to_top_GPa": 0.56}}], "run_times": ["a search for paths on the learned potential PET-MAD-S 1.6 (113 atoms): 5,466 s on 16 vCPUs (Intel Xeon).", "r²SCAN relaxations and elastic bands in our DFT code, for a guest in a void, 12 runs (113 atoms): 500 to 4,464 s each on 16 vCPUs (AMD EPYC, Intel Xeon).", "searches for saddles and their ends with a learned potential, and not DFT, 6 runs (113 atoms): 66 to 298 s each on one shared H100.", "searches for lower electronic states, and single points in r²SCAN, PBEsol and RPBE, in our DFT code, 2 runs (113 atoms): 2,966 to 5,691 s each on 16 vCPUs (AMD EPYC, AMD EPYC 9755).", "searches for lower electronic states, and single points in r²SCAN, PBEsol and RPBE, in our DFT code, 6 runs (112 to 113 atoms): 33 to 93 s each on one H100.", "a search for paths on the learned potential PET-MAD-S 1.6, 2 runs (113 atoms): 1,663 to 2,178 s each on 4 vCPUs (Intel Xeon).", "r²SCAN relaxations and elastic bands in our DFT code, for a guest in a void, 2 runs (113 atoms): 105 to 108 s each on one H100.", "r²SCAN relaxation of an element's crystal in our DFT code (2 atoms): 12 s on 8 vCPUs (AMD EPYC).", "PBEsol relaxation of an element's crystal in our DFT code (2 atoms): 8 s on 8 vCPUs (AMD EPYC).", "RPBE relaxation of an element's crystal in our DFT code (2 atoms): 8 s on 8 vCPUs (AMD EPYC).", "searches for lower electronic states, and single points in r²SCAN, PBEsol and RPBE, in our DFT code, 2 runs (112 atoms): 28 to 36 s each on one H200."]}